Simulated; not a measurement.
{"formula": "RbLiPbO3", "space_group": "P2_1/m", "property": "relaxed structure and formation energy", "method": {"name": "r²SCAN", "program": "dft", "known_error": "On oxides and halides in our tests, it missed measured formation enthalpies by 0.07 eV per atom and volumes by 1% on average. Its competing phases and elements may have used any of our builds. Put on one zero, their energies agreed within 0.13 meV per atom in nine of ten, but about one magnetic run in fifty ended in another state."}, "notes": ["A learned potential took the relaxation's first steps, and DFT finished it. No distortion of lower symmetry was looked for, except any that an order of spins or orbitals brings, so the crystal may be unstable against one.", "The values with spin–orbit coupling rest on a further run, with no atom moved. All the others leave it out. In our tests on four compounds of Pb, formation energies lay 0.12 eV per atom below measured enthalpies on average without the coupling, and 0.03 below with it.", "The hull is built from a list of measured and predicted phases of these elements, in the same method. Most of those were relaxed by a learned potential and then loosely by DFT, which in a few left the potential's cell as it was.", "Without spin–orbit coupling, which lowers free atoms of Tl, Pb, Bi and Po, the cohesive energy is too high.", "A label such as O1 counts that element's sites, in the structure's order.", "The formation energy is relative to bcc Rb, bcc Li, fcc Pb and O₂ molecules.", "Our list of phases has no other structure of this formula, so none was compared.", "The gap in r²SCAN is typically 20 to 30% too narrow, by our tests."], "values": {"formation_energy_eV_per_atom": -1.472, "energy_above_hull_meV_per_atom": 0, "cohesive_energy_eV_per_atom": 3.75, "band_gap_eV": 1.72, "gap_is_direct": false, "least_direct_gap_eV": 1.87, "density_g_per_cm3": 6.04, "volume_Å3_per_atom": 15.92, "magnetic_order": "none", "formation_energy_with_spin_orbit_eV_per_atom": -1.433, "band_gap_with_spin_orbit_eV": 1.75, "least_direct_gap_with_spin_orbit_eV": 1.89, "dimensions_of_bonding": 3, "is_polar": false, "nearest_neighbours_Å": {"Li–O": 1.91, "Pb–O": 2.11, "Rb–O": 2.94}, "neighbours": {"Rb": "7 O at 2.94 to 3.08 Å [1 more O at 3.73 Å]", "Li": "4 O (1 at 1.91, 2 at 1.93 and 1 at 1.97 Å) [LiO₄ tetrahedron, angles 100 to 125°]", "Pb": "6 O at 2.11 to 2.31 Å [PbO₆ octahedron, angles 81 to 102°]", "O1": "1 Li at 1.97 Å, 2 Pb at 2.21 Å and 3 Rb (1 at 2.94 and 2 at 3.08 Å)", "O2": "3 Pb (1 at 2.20 and 2 at 2.31 Å) and 2 Rb at 2.97 Å", "O3": "3 Li (1 at 1.91 and 2 at 1.93 Å), 1 Pb at 2.11 Å and 2 Rb at 3.01 Å"}, "shortest_distances_of_other_pairs_Å": {"Li–Li": 2.3, "Li–Pb": 2.78, "Rb–Li": 3.13, "Pb–Pb": 3.43, "Rb–Rb": 3.44, "Rb–Pb": 3.86}, "lowest_mixture_of_other_formulas": [{"formula": "Li2PbO3", "space_group": "C2/c", "share_of_atoms": 0.5, "formation_energy_eV_per_atom": -1.583, "structure_is_from": "the Materials Project"}, {"formula": "Rb2PbO3", "space_group": "Pnma", "share_of_atoms": 0.5, "formation_energy_eV_per_atom": -1.349, "structure_is_from": "the Materials Project"}], "energy_above_that_mixture_meV_per_atom": -6}, "structure": {"cell": {"a": 7.603, "b": 3.436, "c": 7.781, "beta": 109.99}, "sites": [["Rb", "2e", 0.2149, 0.25, 0.2571], ["Li", "2e", 0.0777, 0.25, 0.5929], ["Pb", "2e", 0.6809, 0.25, 0.1538], ["O", "2e", 0.1423, 0.25, 0.8606], ["O", "2e", 0.5256, 0.25, 0.8578], ["O", "2e", 0.8206, 0.25, 0.4387]], "relaxed_in": "r²SCAN", "before_relaxation": {"source": "a calculated one from the Alexandria database", "space_group": "P2_1/m", "cell": {"a": 7.765, "b": 3.492, "c": 7.866, "beta": 110.04}, "sites": [["Rb", "2e", 0.2152, 0.25, 0.2564], ["Li", "2e", 0.0795, 0.25, 0.5929], ["Pb", "2e", 0.6798, 0.25, 0.1544], ["O", "2e", 0.1447, 0.25, 0.8615], ["O", "2e", 0.5254, 0.25, 0.8562], ["O", "2e", 0.8206, 0.25, 0.4409]]}}, "notes_on_the_results": {"notes": ["Through its 4 O, Li shares edges with 2 Li and 2 Pb, and corners with 2 Li (Li–O–Li 125°) and 1 Pb. Through its 6 O, Pb shares edges with 2 Li and 4 Pb, and a corner with 1 Li. That count leaves out Rb.", "The relaxed crystal is itself among the listed phases, one from Alexandria.", "No moments survive from a start with parallel spins.", "The band gap is indirect, from a point near k = (0, 0.22, 0) to Γ. The least direct gap lies at Γ. Here k is in the reciprocal axes of the conventional cell."]}, "run_times": {"relaxation_and_ground_state": ["The learned potential PET-MAD, first guess at the structure, which DFT may not use (12 atoms): 14 s on 4 vCPUs (AMD EPYC).", "r²SCAN single point, 3 runs (12 atoms): from 12 s (48 k-points, spin-polarised) to 28 s (192 k-points) on 4 vCPUs (Intel Xeon), summing to 53 s.", "r²SCAN relaxation (12 atoms, 48 k-points, 6 steps): 18 s on 4 vCPUs (Intel Xeon).", "r²SCAN single point with band energies (12 atoms, 48 k-points, bands at 125 k-points): 17 s on 16 vCPUs (Intel Xeon).", "r²SCAN single point with band energies (12 atoms, 48 k-points, bands at 15 k-points): 16 s on 4 vCPUs (Intel Xeon).", "r²SCAN+SOC single point with band energies (12 atoms, 36 k-points, bands at 15 k-points): 18 s on 16 vCPUs (Intel Xeon).", "Together these used 16 vCPU-minutes."]}}